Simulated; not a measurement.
{"formula": "Ca2Ag5F12", "space_group": "P-1", "property": "refractive index and optical absorption", "method": {"name": "r²SCAN by independent particles, moved to HSE06's gap, without excitons, local fields, phonons or spin–orbit coupling", "program": "dft", "known_error": "We have no test on magnets, and in our tests on 54 other crystals with direct gaps over 1.2 eV, it missed the refractive index measured below the gap by 3% on average."}, "notes": ["The onsets share the error of HSE06's gap. We have no test on such magnets, and in our tests on 44 magnetic insulators of 3d metals HSE06 missed the measured gap by 0.7 eV on average.", "The remaining notes are on the crystal's structure and ground state.", "r²SCAN can choose the wrong magnetic order, or give one to a crystal that really has none."], "caution": "Some of these results are doubtful; see the notes after them.", "values": {"refractive_index_at_long_wavelengths": 1.99, "electronic_permittivity": 4.02, "refractive_index_at_589_nm": 2.05, "refractive_index_at_589_nm_by_polarisation": {"at 39° from a": 2.15, "at 19° from b": 1.92, "at 20° from c": 1.99}, "birefringence_at_long_wavelengths": 0.558, "birefringence_at_589_nm": 0.228, "abbe_number": null, "onset_of_direct_absorption_at_1_per_μm_eV": 1.81, "onset_above_band_gap_eV": 0.09, "onset_of_direct_absorption_at_10_per_μm_eV": 1.85, "direct_absorption_at_589_nm_per_μm": 30, "efficiency_of_an_ideal_solar_cell_0.5_μm_thick_by_direct_absorption_percent": 25.2}, "structure": {"cell": {"a": 6.618, "b": 6.934, "c": 7.202, "alpha": 90.57, "beta": 113.52, "gamma": 114.32}, "sites": [["Ag", "1a", 0, 0, 0], ["Ag", "2i", 0.3271, 0.9497, 0.7374], ["Ag", "2i", 0.4389, 0.4347, 0.6868], ["Ca", "2i", 0.0426, 0.6093, 0.2542], ["F", "2i", 0.0597, 0.3425, 0.4608], ["F", "2i", 0.0976, 0.1278, 0.7669], ["F", "2i", 0.1807, 0.4297, 0.1061], ["F", "2i", 0.2619, 0.8816, 0.1085], ["F", "2i", 0.3655, 0.6344, 0.8408], ["F", "2i", 0.4668, 0.7481, 0.4714]], "relaxed_in": "r²SCAN", "starting_structure": "a calculated one from the Alexandria database"}, "ground_state": {"method": "r²SCAN", "program": "dft", "energy_above_hull_meV_per_atom": 67, "magnetic_order": "ferrimagnetic", "kind_of_order_is_decided_in_this_method": false}, "notes_on_the_results": {"notes": ["Every transition is moved up by 1.25 eV, which makes the least direct gap 1.81 eV, as in HSE06. The band gap in HSE06 is 1.72 eV, and without phonons nothing is absorbed between the two.", "The transition across r²SCAN's least direct gap is weak: its Kane energy 2|p|²/m is 0.01 eV, as a mean over polarisations. No transition at that point up to 3.0 eV higher has a mean Kane energy of 1 eV. But absorption is strong just above that gap, so the transition across the least direct gap doesn't describe the edge.", "The polarisations' onsets lie close together: their spread, from where one reaches 1 per μm to where all do, is 0.01 eV.", "Up to 9 eV, the mean ε₂, smoothed by 0.1 eV, has peaks of 5.9 at 2.0 eV, 1.9 at 2.9 eV, 0.65 at 3.9 eV and 1.7 at 5.2 eV.", "Light of 589 nm lies above the direct gap, so the index there is the real part of a complex one, which we haven't tested and which can change fast with the wavelength. The mean index doesn't rise from 656 nm to 486, where it is 2.92 and 1.41, so it has no Abbe number.", "The mean indices, the absorption, its onsets and the efficiency are from n and k averaged over the three principal polarisations, whose permittivities are the eigenvalues of the complex tensor. The electronic permittivity is the mean of those eigenvalues in the static limit, and so needn't be the mean index squared. At 589 nm the three polarisations have indices of 1.76, 2.16 and 2.22, and coefficients 4πk/λ of 2.7, 31 and 55 per μm. The principal polarisations aren't all linear here, so their indices differ from those of linear ones, which give the birefringence. Where the polarisations differ much, a real film or powder can be far from their mean, depending on its grains' size and orientation. Strong transitions at lower photon energies push at least one polarisation's ε₁ near or below zero there. Local fields and those transitions' lifetimes would move and weaken that resonance, so the values at this wavelength are only rough.", "Sunlight (AM1.5G) offers 22.0 mA/cm² above the band gap of 1.72 eV, of which a film 500 nm thick on a mirror, with no reflection at its front, absorbs 19.3 by direct transitions. With only the radiative loss of a perfect absorber with that gap, a film's efficiency would be 25.2%. That is as uncertain as the absorption near the edge.", "The shift exceeds the gap that it corrects, so the strength of the absorption near the edge is uncertain. Where that absorption is strong, the index is uncertain too, even at long wavelengths. In a magnet one shift for all transitions is crude, and those within an ion's own shell, which colour many such crystals, are missing.", "The remaining notes are on the crystal's structure and ground state.", "The crystal's relaxation began in space group C2/m with 19 atoms in the primitive cell, and didn't keep that symmetry.", "Without a U, the gap in r²SCAN of a compound with moments on an open d shell can be several times too narrow."]}, "run_times": {"this_property": ["HSE06 single point with band energies (38 atoms, 18 k-points, bands at 7 k-points, spin-polarised): 78 s on 32 vCPUs (AMD EPYC).", "r²SCAN single point with independent-particle optics (38 atoms, 192 k-points, 335 bands, k·p interpolation between the k-points, spin-polarised): 9.1 min on 16 vCPUs (AMD EPYC).", "r²SCAN single point with independent-particle optics (38 atoms, 192 k-points, 1 k-point for the optics, 69 empty bands, spin-polarised): 8.2 min on 16 vCPUs (AMD EPYC).", "Together these used 5.3 vCPU-hours."]}}